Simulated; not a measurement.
{"material": "amorphous SiO₂/largely crystalline HfO₂ with an oxide layer of 75% P and 25% Po", "family": "dipole layers between amorphous silica and largely crystalline hafnia", "design": {"dopant": "P", "codopant": "Po", "share": 25}, "added_cations_1e14_per_cm2": {"P": 5.44, "Po": 1.81}, "method": "Learned potentials made this structure. NEP89 quenched the two films, and PET-MAD relaxed them, and then, with every mass set to 25 u, melted the middle of the stack at 5000 K, held it at 3200 K for 4.5 ps, cooled it to 1400 K in 9 ps and then to 100 K, and relaxed it. r²SCAN at 500 eV (PAW, Γ point, dipole correction) then relaxed it for up to 12 steps, towards 0.12 eV/Å. Atoms tagged 0 stayed where the potentials put them, and those tagged 2 moved as one body. The undoped stacks' and crystalline oxides' values were calculated beforehand in the DFT code, with the same PAW files. A threshold shift is the vacuum step of a blank, which is the same stack with a layer of HfO₂, less this stack's. In trials with P alone, no chain of bonds joined the silica to the hafnia in 3 of 16 cells. The shift of such a cell is that of two separate faces with the oxide between them, and not of a bonded gate stack.", "check_against_measurements": "This method missed its check: for six elements, differences between mean shifts were 0.32 V off, where 0.25 was allowed and predicting no change gives 0.44. That supports a large change's direction, and not its size. The other quantities are unchecked. No measured shift was compared for P. No measured shift was compared for Po.", "limits": "There is no silicon channel, gate metal or fixed charge, and the layer was put at the interface by hand. The potentials have no explicit long-range electrostatics. PET-MAD's energies favour large dipoles more than r²SCAN's do, so it probably exaggerates differences between layers. The slab's free faces can set its gap. The melt's height is fixed by an assumed volume for each oxide, which the added thickness mostly repeats.", "note": "This is one small glass. Its step scatters from glass to glass by 0.6 to 1.2 V, depending on the layer, so only the mean of many is a prediction. A state's shares are as the DFT code divides it among the atoms, and another division would give other shares.", "zero_of_the_shifts": "The blank only adds HfO₂ to HfO₂, which should shift nothing, yet its vacuum step lies 0.26 ± 0.05 V from that of the stack with no layer, for an unknown cause. So the zero of these shifts is unsure by about that much, and those from the blank were mostly more negative than the measured ones.", "threshold_shift_of_all_cells_V": {"mean": -1.216, "standard_error": 0.086, "cells": 121, "mean_from_the_stack_with_no_layer": -0.967}, "r2SCAN": {"vacuum_step_hafnia_less_silica_eV": 0.571, "slab_gap_eV": 2.609, "highest_filled_state_shares": {"O": 0.96, "Si": 0.0, "Hf": 0.04, "P": 0.0, "Po": 0.0}, "lowest_empty_state_shares": {"O": 0.46, "Si": 0.0, "Hf": 0.03, "P": 0.03, "Po": 0.47}, "threshold_shift_V": -2.155, "largest_force_left_eV_per_angstrom": 0.912, "dopants": {"P": {"effective_coordination_number": 3.95, "oxygen_bond_angstrom": 1.54, "share_of_its_oxygens_on_Si": 0.04, "share_of_its_oxygens_on_Hf": 0.7}, "Po": {"effective_coordination_number": 3.59, "oxygen_bond_angstrom": 2.078, "share_of_its_oxygens_on_Si": 0.0, "share_of_its_oxygens_on_Hf": 0.43}}, "Si_O_Si_bridges": 47, "oxygens_on_one_Si": 2, "O_O_bonds": 0}, "structure_from_the_learned_potentials": {"cell_angstrom": [10.5, 10.5, 30.0], "elements": "O O Si O O O O Si O O O Si O O O Si O Si Si O O O O O O O Si O Si Si O O O Si O O Si O Si O Si O O O O Si O O Si O Si O O O O Si O O Si O O Si Si O O Si Si O Si Si O O O Hf O Hf O Hf Hf Hf Hf Hf O O O O O Hf O O O O O O O Hf O Hf O Hf O Hf O O Hf O Hf O Hf O O O Hf O O O O Hf O O O O O Hf O Hf Hf O O O Hf O Hf O O O O Hf O Hf O O O O P O P O O Po P Po O P O O O O O O O O P O P O O O O O O", "tags": "011101100111100111110100110110010101000001100110000011000111101100001101111222121222221211121211222122211122121111222122121211211211111122222121111111111111111111111111111", "positions_angstrom": [[8.967, 6.445, 8.114], [10.08, 9.791, 12.329], [0.826, 3.267, 13.274], [4.838, 6.781, 9.68], [9.405, 0.626, 8.0], [8.01, 5.548, 12.217], [9.26, 4.736, 10.184], [9.169, 3.607, 6.245], [5.308, 5.463, 5.286], [6.242, 1.691, 10.946], [7.886, 8.262, 12.421], [7.369, 6.942, 11.663], [3.378, 7.825, 11.581], [7.286, 8.563, 7.878], [1.901, 3.538, 7.527], [0.672, 0.383, 11.874], [8.353, 0.484, 10.341], [2.062, 4.386, 8.872], [9.603, 10.497, 9.455], [2.786, 9.481, 9.601], [4.008, 9.13, 7.366], [3.69, 4.612, 8.947], [6.119, 5.39, 7.719], [0.86, 5.498, 8.787], [4.552, 10.278, 11.318], [8.972, 8.993, 14.515], [3.455, 10.267, 8.362], [7.742, 0.378, 12.838], [3.197, 9.376, 11.162], [6.698, 5.622, 6.167], [3.082, 10.198, 5.205], [0.397, 0.577, 10.268], [2.336, 0.606, 7.538], [8.669, 9.528, 13.024], [7.866, 4.524, 5.82], [0.522, 1.73, 12.789], [9.377, 0.523, 6.373], [7.292, 7.122, 5.811], [1.704, 3.716, 5.924], [3.676, 7.601, 5.071], [1.979, 0.696, 5.943], [2.09, 10.148, 12.029], [5.794, 6.883, 12.019], [3.804, 6.419, 7.251], [4.608, 0.813, 8.885], [3.05, 3.721, 11.426], [8.336, 2.824, 11.803], [8.884, 2.026, 5.921], [8.414, 7.812, 8.788], [9.402, 3.874, 7.83], [4.685, 5.792, 8.442], [0.396, 0.261, 5.796], [1.832, 3.73, 10.34], [2.391, 3.512, 12.899], [2.661, 4.949, 5.361], [9.754, 5.168, 8.735], [0.123, 4.007, 5.563], [10.324, 4.283, 12.531], [7.701, 1.367, 11.514], [3.836, 5.143, 11.557], [7.662, 7.227, 10.111], [7.172, 8.71, 6.244], [8.949, 4.325, 11.694], [3.87, 2.378, 11.052], [8.358, 9.813, 5.875], [4.127, 9.036, 5.75], [3.829, 6.07, 5.668], [2.122, 2.226, 5.367], [4.418, 6.623, 11.241], [4.805, 1.174, 10.497], [5.762, 9.239, 5.578], [9.563, 8.871, 9.251], [3.774, 0.575, 19.289], [0.223, 3.037, 19.47], [10.41, 4.74, 16.99], [3.839, 9.37, 23.394], [0.337, 5.489, 24.874], [2.086, 1.534, 24.498], [5.619, 5.345, 20.56], [7.334, 4.126, 23.404], [3.748, 4.176, 17.8], [2.087, 6.786, 24.502], [9.077, 5.536, 22.923], [7.339, 7.934, 24.929], [9.075, 0.286, 22.911], [0.337, 7.932, 24.925], [3.742, 9.636, 21.352], [0.336, 4.123, 23.4], [6.046, 9.634, 18.978], [9.079, 7.388, 16.978], [1.201, 1.764, 20.586], [5.59, 8.256, 23.114], [3.92, 4.457, 21.27], [2.086, 5.535, 22.919], [7.277, 6.458, 18.812], [10.373, 8.274, 15.647], [7.334, 2.681, 24.927], [7.336, 9.372, 23.394], [9.083, 3.01, 23.111], [7.524, 8.413, 18.241], [9.086, 8.256, 23.11], [0.336, 9.371, 23.396], [7.331, 0.239, 24.869], [8.895, 3.975, 18.841], [7.266, 2.847, 19.63], [0.376, 9.601, 21.304], [9.082, 1.536, 24.497], [5.585, 3.01, 23.113], [9.121, 10.423, 20.782], [5.588, 5.538, 22.921], [0.416, 4.326, 21.076], [4.041, 2.438, 16.735], [4.478, 10.073, 17.77], [8.895, 9.09, 19.344], [3.838, 0.236, 24.867], [2.088, 3.007, 23.108], [0.337, 2.679, 24.92], [2.058, 0.049, 20.606], [5.584, 0.287, 22.909], [3.837, 7.931, 24.925], [7.157, 4.282, 21.141], [2.087, 8.256, 23.11], [5.664, 8.308, 16.865], [5.588, 6.785, 24.507], [3.55, 8.45, 18.638], [8.52, 5.465, 17.579], [5.584, 1.532, 24.497], [6.026, 1.755, 20.622], [2.052, 4.038, 19.054], [0.328, 0.239, 24.867], [5.495, 10.446, 20.778], [1.008, 10.135, 18.826], [2.157, 5.209, 20.76], [0.343, 10.075, 16.459], [5.534, 4.008, 18.992], [8.991, 1.861, 20.277], [7.333, 5.489, 24.885], [9.085, 6.787, 24.506], [3.833, 2.679, 24.927], [3.837, 4.123, 23.401], [2.084, 0.284, 22.914], [5.367, 0.256, 15.836], [3.836, 5.489, 24.876], [7.79, 9.936, 16.789], [5.94, 5.182, 15.473], [4.019, 8.746, 14.303], [0.434, 0.472, 17.692], [5.599, 4.004, 14.559], [3.782, 5.927, 19.011], [6.008, 8.688, 14.973], [2.833, 9.578, 14.946], [4.587, 1.913, 14.902], [0.607, 6.317, 15.226], [0.912, 4.938, 15.86], [2.986, 9.58, 16.455], [7.334, 4.917, 16.113], [4.963, 7.363, 20.5], [1.049, 1.86, 17.685], [7.318, 9.686, 21.327], [9.41, 0.852, 17.974], [0.704, 3.729, 14.846], [1.565, 8.857, 14.533], [8.134, 0.945, 16.946], [2.908, 0.554, 14.451], [3.682, 7.357, 19.646], [2.363, 7.224, 20.451], [4.913, 5.313, 16.587], [7.132, 1.655, 17.881], [8.457, 1.625, 15.686], [6.04, 6.51, 14.686], [2.336, 4.828, 16.37]]}, "structure_after_r2SCAN": {"cell_angstrom": [10.5, 10.5, 30.0], "elements": "O O Si O O O O Si O O O Si O O O Si O Si Si O O O O O O O Si O Si Si O O O Si O O Si O Si O Si O O O O Si O O Si O Si O O O O Si O O Si O O Si Si O O Si Si O Si Si O O O Hf O Hf O Hf Hf Hf Hf Hf O O O O O Hf O O O O O O O Hf O Hf O Hf O Hf O O Hf O Hf O Hf O O O Hf O O O O Hf O O O O O Hf O Hf Hf O O O Hf O Hf O O O O Hf O Hf O O O O P O P O O Po P Po O P O O O O O O O O P O P O O O O O O", "tags": "011101100111100111110100110110010101000001100110000011000111101100001101111222121222221211121211222122211122121111222122121211211211111122222121111111111111111111111111111", "positions_angstrom": [[8.967, 6.445, 8.114], [10.024, 9.753, 12.432], [0.801, 3.21, 13.305], [4.848, 6.759, 9.695], [9.405, 0.626, 8.0], [8.049, 5.57, 12.219], [9.274, 4.729, 10.186], [9.169, 3.607, 6.245], [5.308, 5.463, 5.286], [6.233, 1.671, 10.953], [7.827, 8.283, 12.423], [7.366, 6.949, 11.673], [3.405, 7.824, 11.591], [7.286, 8.563, 7.878], [1.901, 3.538, 7.527], [0.63, 0.309, 11.941], [8.338, 0.483, 10.35], [2.061, 4.382, 8.879], [9.589, 10.495, 9.47], [2.786, 9.488, 9.609], [4.008, 9.13, 7.366], [3.685, 4.614, 8.933], [6.119, 5.39, 7.719], [0.86, 5.498, 8.787], [4.51, 10.299, 11.341], [8.798, 8.926, 14.615], [3.455, 10.267, 8.362], [7.734, 0.397, 12.873], [3.178, 9.372, 11.182], [6.698, 5.622, 6.167], [3.082, 10.198, 5.205], [0.374, 0.517, 10.325], [2.336, 0.606, 7.538], [8.597, 9.508, 13.122], [7.866, 4.524, 5.82], [0.493, 1.676, 12.823], [9.377, 0.523, 6.373], [7.292, 7.122, 5.811], [1.704, 3.716, 5.924], [3.676, 7.601, 5.071], [1.979, 0.696, 5.943], [2.051, 10.072, 12.085], [5.796, 6.812, 12.055], [3.804, 6.419, 7.251], [4.608, 0.813, 8.885], [3.022, 3.706, 11.448], [8.307, 2.834, 11.793], [8.884, 2.026, 5.921], [8.414, 7.812, 8.788], [9.402, 3.874, 7.83], [4.685, 5.792, 8.442], [0.396, 0.261, 5.796], [1.823, 3.722, 10.335], [2.344, 3.484, 12.897], [2.661, 4.949, 5.361], [9.754, 5.168, 8.735], [0.123, 4.007, 5.563], [10.314, 4.244, 12.555], [7.687, 1.358, 11.537], [3.8, 5.135, 11.561], [7.661, 7.232, 10.114], [7.172, 8.71, 6.244], [8.955, 4.321, 11.701], [3.862, 2.393, 11.03], [8.358, 9.813, 5.875], [4.127, 9.036, 5.75], [3.829, 6.07, 5.668], [2.122, 2.226, 5.367], [4.417, 6.601, 11.262], [4.791, 1.178, 10.505], [5.762, 9.239, 5.578], [9.559, 8.87, 9.243], [3.385, 0.068, 19.66], [-0.19, 2.558, 19.84], [10.013, 4.399, 16.958], [3.266, 8.847, 23.792], [-0.236, 4.966, 25.272], [1.513, 1.011, 24.896], [5.021, 4.816, 21.076], [6.762, 3.603, 23.802], [3.331, 3.754, 18.164], [1.514, 6.263, 24.9], [8.504, 5.013, 23.321], [6.766, 7.411, 25.327], [8.502, -0.238, 23.309], [-0.236, 7.409, 25.323], [3.19, 9.152, 21.719], [-0.236, 3.6, 23.798], [5.575, 9.038, 19.354], [8.742, 7.075, 17.076], [0.977, 1.405, 20.925], [5.017, 7.733, 23.512], [3.34, 3.905, 21.672], [1.513, 5.012, 23.317], [7.1, 6.093, 19.025], [10.059, 8.016, 15.822], [6.761, 2.158, 25.325], [6.763, 8.849, 23.792], [8.51, 2.487, 23.509], [7.142, 8.014, 18.503], [8.513, 7.733, 23.508], [-0.237, 8.848, 23.794], [6.758, -0.284, 25.267], [8.486, 3.537, 19.033], [6.852, 2.458, 19.976], [-0.222, 9.208, 21.666], [8.51, 1.012, 24.895], [5.012, 2.486, 23.511], [8.493, 10.016, 21.198], [5.015, 5.015, 23.319], [-0.123, 3.839, 21.439], [3.778, 2.102, 17.045], [4.015, 9.514, 18.166], [8.396, 8.908, 19.584], [3.265, -0.287, 25.265], [1.515, 2.483, 23.506], [-0.236, 2.156, 25.318], [1.495, -0.416, 21.016], [5.011, -0.237, 23.307], [3.264, 7.408, 25.323], [6.641, 3.801, 21.522], [1.514, 7.733, 23.508], [5.282, 7.757, 17.188], [5.015, 6.262, 24.905], [3.043, 7.905, 18.997], [8.231, 5.08, 17.774], [5.012, 1.009, 24.895], [5.965, 1.094, 21.009], [1.575, 3.687, 19.382], [-0.244, -0.284, 25.265], [5.014, 9.926, 21.163], [0.314, 9.9, 19.176], [1.6, 4.728, 21.172], [-0.044, 9.732, 16.758], [5.053, 3.486, 19.433], [8.667, 1.4, 20.505], [6.761, 4.966, 25.283], [8.513, 6.263, 24.904], [3.261, 2.155, 25.325], [3.264, 3.6, 23.799], [1.511, -0.24, 23.312], [4.965, -0.306, 16.356], [3.264, 4.965, 25.274], [7.348, 9.514, 17.0], [5.51, 4.817, 15.806], [3.704, 8.423, 14.585], [-0.106, 0.185, 17.947], [5.183, 3.628, 14.911], [3.412, 5.442, 19.448], [5.608, 8.235, 15.338], [2.529, 9.315, 15.214], [4.633, 1.473, 15.396], [0.461, 6.112, 15.451], [0.669, 4.693, 16.025], [2.56, 9.152, 16.725], [6.958, 4.634, 16.345], [4.476, 6.888, 20.944], [0.591, 1.531, 17.978], [6.769, 9.053, 21.716], [8.875, 0.736, 17.844], [0.627, 3.578, 14.886], [1.24, 8.728, 14.678], [7.417, 0.546, 17.202], [2.777, 0.28, 14.797], [3.216, 6.866, 20.059], [1.878, 6.723, 20.823], [4.574, 4.898, 16.998], [6.524, 1.138, 18.294], [7.132, 1.289, 15.881], [5.495, 6.123, 14.957], [1.995, 4.519, 16.72]]}, "run_times": ["melt and quench of 2 cells with the learned potential PET-MAD, 64 runs (171 atoms): 2,550 to 6,141 s each on 4 vCPUs (AMD EPYC, Intel Xeon).", "r²SCAN relaxation, 126 runs (171 atoms): 370 to 3,231 s each on 16 vCPUs (AMD EPYC, Intel Xeon).", "HSE06 single point, 4 runs (171 atoms): 713 to 1,000 s each on 16 vCPUs (AMD EPYC)."]}